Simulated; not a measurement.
{"formula": "YScGe2O7", "space_group": "C2", "property": "band gap under pressure", "method": {"name": "r²SCAN, from cells of slightly less and more volume with the shape and atoms relaxed, at 0 K", "program": "dft", "known_error": "In our tests of r²SCAN on nine mostly stiff crystals without moments, the gap's dE/d ln V was on average 1.0 eV from the measured one and its dE/dP 7 meV per GPa, though a soft crystal's error per GPa can be many times that."}, "notes": ["The remaining notes are on the crystal's structure and ground state.", "The gap in r²SCAN is typically 20 to 30% too narrow, by our tests."], "caution": "Some of these results are doubtful; see the notes after them.", "values": {"gap_slope_with_pressure_meV_per_GPa": null, "gap_slope_with_log_volume_eV": null, "least_direct_gap_slope_with_log_volume_eV": null, "hydrostatic_bulk_modulus_GPa": 130}, "structure": {"cell": {"a": 6.824, "b": 8.824, "c": 4.885, "beta": 101.49}, "sites": [["Y", "2a", 0, 0, 0], ["Sc", "2a", 0, 0.6088, 0], ["Ge", "4c", 0.2279, 0.292, 0.4137], ["O", "2b", 0, 0.2335, 0.5], ["O", "4c", 0.1023, 0.7995, 0.2692], ["O", "4c", 0.214, 0.4584, 0.2174], ["O", "4c", 0.2384, 0.6359, 0.7938]], "relaxed_in": "r²SCAN", "starting_structure": "a calculated one from the Alexandria database"}, "ground_state": {"method": "r²SCAN", "program": "dft", "energy_above_hull_meV_per_atom": 7, "band_gap_eV": 4.82, "magnetic_order": "none"}, "notes_on_the_results": {"notes": ["With 2% less and more volume (steps of 0.02 in ln V), and the shape and atoms relaxed, the pressure changes by +2.64 and −2.57 GPa, which is a bulk modulus of 130 GPa. Each 1% of volume changes a by 0.16%, b by 0.55% and c by 0.35%, and the angles too.", "The r²SCAN gap changes by +46 meV when squeezed and by −63 meV when stretched. Those make no single slope. The squeezed side alone gives a dE/d ln V of −2.28 eV and the stretched side −3.15, and neither counts as a result.", "The least direct gap changes by +46 meV when squeezed and by −63 meV when stretched. Those make no single slope. The squeezed side alone gives a dE/d ln V of −2.28 eV and the stretched side −3.15, and neither counts as a result."]}, "run_times": {"this_property": ["r²SCAN relaxation in a fixed cell, 7 runs (11 atoms, 288 k-points): from 14 s (2 steps) to 34 s (6 steps) on 16 vCPUs (AMD EPYC), summing to 2.9 min.", "r²SCAN single point with band energies, 3 runs (11 atoms, 75 k-points, bands at 74 k-points): 11 s each on 4 vCPUs (AMD EPYC), summing to 33 s.", "Together these used 48 vCPU-minutes."]}}